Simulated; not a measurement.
{"formula": "SrTiV2O8", "space_group": "C2/c", "property": "refractive index and optical absorption", "method": {"name": "r²SCAN by independent particles, moved to HSE06's gap, without excitons, local fields, phonons or spin–orbit coupling", "program": "dft", "known_error": "In our tests on 54 crystals with direct gaps over 1.2 eV, it missed the refractive index measured below the gap by 3% on average, while Abbe numbers were about a quarter too high, and absorption near the edge was often only half the measured."}, "notes": ["The onsets share the error of HSE06's gap. In our tests on 25 oxides of early transition metals to which it gave 2 to 4 eV, HSE06 missed the measured gap, mostly an edge of absorption, by 0.4 eV on average, and was usually too wide.", "Coordinates of k are in the reciprocal axes of the conventional cell.", "The remaining notes are on the crystal's structure and ground state.", "In our tests on thirteen oxides of pentavalent V, the gap in r²SCAN was from 13% narrower than the measured one to 30% wider, and more often wider."], "structure": {"cell": {"a": 16.464, "b": 5.579, "c": 8.578, "beta": 119.74}, "sites": [["Sr", "4e", 0, 0.6674, 0.25], ["Ti", "4c", 0.25, 0.25, 0], ["V", "8f", 0.1427, 0.2296, 0.2613], ["O", "8f", 0.0376, 0.2829, 0.0904], ["O", "8f", 0.1402, 0.0486, 0.8536], ["O", "8f", 0.1661, 0.4703, 0.4082], ["O", "8f", 0.2229, 0.2248, 0.1923]], "relaxed_in": "r²SCAN", "starting_structure": "a guess, made by putting other elements into another crystal's structure, and relaxing or resizing it with learned potentials"}, "values": {"refractive_index_at_long_wavelengths": 2.06, "electronic_permittivity": 4.26, "refractive_index_at_589_nm": 2.14, "refractive_index_at_589_nm_by_polarisation": {"perpendicular to the ab plane": 2.12, "along b": 2.14, "along a": 2.16}, "birefringence_at_long_wavelengths": 0.036, "birefringence_at_589_nm": 0.037, "abbe_number": 19, "onset_of_direct_absorption_at_1_per_μm_eV": 4.05, "onset_above_band_gap_eV": 0.11, "onset_of_direct_absorption_at_10_per_μm_eV": 4.54, "direct_absorption_at_589_nm_per_μm": 0, "efficiency_of_an_ideal_solar_cell_0.5_μm_thick_by_direct_absorption_percent": 0.0}, "ground_state": {"method": "r²SCAN", "program": "dft", "energy_above_hull_meV_per_atom": 0, "magnetic_order": "none"}, "notes_on_the_results": {"notes": ["Every transition is moved up by 1.10 eV, which makes the least direct gap 4.01 eV, as in HSE06. The band gap in HSE06 is 3.94 eV, and without phonons nothing is absorbed between the two.", "The transition across r²SCAN's least direct gap, at a point near k = (0.17, 0, −0.07), is weak: its Kane energy 2|p|²/m is 0.17 eV, as a mean over polarisations. The first transition at that point whose mean Kane energy is 1 eV or more lies 1.00 eV higher.", "Some polarisation reaches 1 per μm at 4.01 eV, and at 4.46 eV all of them do, a spread of 0.44 eV. The first polarisation lies along b and the last at 48° from a, 90° apart.", "Up to 11 eV, the mean ε₂, smoothed by 0.1 eV, has peaks of 6.2 at 5.5 eV, 4.7 at 6.8 eV and 4.6 at 8.9 eV."]}, "run_times": {"this_property": ["HSE06 single point with band energies (24 atoms, 36 k-points, bands at 6 k-points): 40 s on 16 vCPUs (AMD EPYC).", "r²SCAN single point with independent-particle optics (24 atoms, 48 k-points, 209 bands, k·p interpolation between the k-points): 1.9 min on 4 vCPUs (AMD EPYC).", "r²SCAN single point with independent-particle optics (24 atoms, 48 k-points, 1 k-point for the optics, 79 empty bands): 37 s on 4 vCPUs (AMD EPYC).", "Together these used 21 vCPU-minutes."]}}